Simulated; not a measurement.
{"formula": "Cu6GaO8", "space_group": "Fm-3m", "property": "band gap", "method": {"name": "HSE06, without phonons or spin–orbit coupling", "program": "dft", "known_error": "In our tests on nine magnetic oxides of copper, HSE06's gap was always wider than the measured one, by 1.4 eV on average."}, "notes": ["The least direct gap is taken within one spin.", "HSE06 can hold up moments and open a false gap in a compound of more than divalent copper that is really a metal.", "The remaining notes are on the crystal's structure and ground state.", "Without a U, r²SCAN can turn an insulating oxide or halide with moments into a metal.", "r²SCAN can give a metal moments that are too large, or that the real one lacks, and can choose the wrong order."], "caution": "The crystal's structure or ground state is in some doubt; see the notes after the results.", "values": {"band_gap_eV": 1.23, "gap_type": "between opposite spins", "valence_top_at": "L", "conduction_bottom_at": "X", "least_direct_gap_eV": 1.48, "least_direct_gap_at": "L", "sizes_of_the_largest_moments_within_atomic_spheres_μB": {"Cu": 0.69, "O": 0.2}}, "structure": {"cell": {"a": 9.011}, "sites": [["Cu", "24d", 0, 0.25, 0.25], ["Ga", "4a", 0, 0, 0], ["O", "32f", 0.1386, 0.1386, 0.1386]], "relaxed_in": "r²SCAN", "starting_structure": "a calculated one, made by putting other elements into a structure from the Materials Project or the Crystallography Open Database and relaxing it with the learned potential PET-OMat"}, "ground_state": {"method": "r²SCAN", "program": "dft", "energy_above_hull_meV_per_atom": 68, "band_gap_eV": 0.0, "magnetic_order": "ferrimagnetic", "kind_of_order_is_decided_in_this_method": false}, "notes_on_the_results": {"notes": ["The valence top is in the minority spin, and the conduction bottom in the other.", "The structure was relaxed as a metal's, since r²SCAN leaves it no gap.", "The remaining notes are on the crystal's structure and ground state.", "The magnetic order is undecided, since most of the net moment is that of Cu spins, alone or in chains or layers, on which the other spins' couplings largely cancel, and no order was obtained that differs only in that these alternate.", "In its magnetic order, a distortion strains the crystal by up to 2.1% and shifts atoms by up to 0.08 Å, which is averaged out in the structure that is given."]}, "run_times": {"this_property": ["HSE06 single point with band energies, 2 runs (15 atoms, 75 k-points, spin-polarised): 91 s (bands at 13 k-points) and 92 s (bands at 5 k-points) on 16 vCPUs (AMD EPYC)."]}}